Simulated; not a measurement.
{"formula": "Cs2OsO2Br4", "space_group": "I4/mmm", "property": "band gap", "method": {"name": "HSE06, without phonons or spin–orbit coupling, but for the values that name the coupling", "program": "dft", "known_error": "In our tests on 13 compounds of Ru, Rh or Os without moments, to which it gave under 2.3 eV, HSE06's gap was always wider than the measured one, by 0.35 eV on average."}, "notes": ["If this gap lies between the filled and the empty d levels of Os, excitations within that shell can absorb light far below it.", "The change that spin–orbit coupling makes to the gap is from HSE06 made self-consistent with it.", "Coordinates of k are in the reciprocal axes of the conventional cell."], "structure": {"cell": {"a": 7.44, "c": 10.169}, "sites": [["Cs", "4d", 0, 0.5, 0.25], ["Os", "2a", 0, 0, 0], ["O", "4e", 0, 0, 0.1705], ["Br", "8h", 0.2433, 0.2433, 0]], "relaxed_in": "r²SCAN+rVV10", "starting_structure": "a calculated one, made by putting other elements into a structure from the Materials Project or the Crystallography Open Database and relaxing it with the learned potential PET-OMat"}, "values": {"band_gap_eV": 2.81, "gap_type": "direct", "valence_top_at": "zone-boundary point k = (0.5, 0.5, 0)", "conduction_bottom_at": "zone-boundary point k = (0.5, 0.5, 0)", "least_direct_gap_eV": 2.81, "band_gap_with_spin_orbit_eV": 2.8, "least_direct_gap_with_spin_orbit_eV": 2.8}, "ground_state": {"method": "r²SCAN+rVV10", "program": "dft", "energy_above_hull_meV_per_atom": 33, "band_gap_eV": 1.84, "band_gap_with_spin_orbit_eV": 1.81, "magnetic_order": "none"}, "run_times": {"this_property": ["HSE06 single point with band energies (9 atoms, 45 k-points, bands at 4 k-points): 13 s on 16 vCPUs (Intel Xeon).", "HSE06 single point (9 atoms, 16 k-points): 5 s on 16 vCPUs (AMD EPYC).", "HSE06+SOC single point (9 atoms, 16 k-points): 76 s on 16 vCPUs (Intel Xeon).", "Together these used 25 vCPU-minutes."]}}